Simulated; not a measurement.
{"series": "CH3C(C)CH* → CH2C(C)CH* + H*, on the clean faces of conductors", "what_changes": "the face", "about": "These values are gathered from the members' own records, and the series may have further members that aren't given here. A pair of members is compared in the methods that have both. The methods disagree on it if two put it in opposite orders, each by more than any stated margin, and it's otherwise too close to tell if one is within that margin. Signs are counted likewise. A percentage is null where the mean size is within the margin. Agreement between methods doesn't show that they're right.", "quantities": [{"quantity": "the reaction's energy, in eV", "methods_and_checks": ["Plane-wave PAW DFT. rev-vdW-DF2 made the structures and vibrations, from starts that learned potentials proposed, and r²SCAN+rVV10, optB88-vdW and RPBE are single points on those structures. optB88-vdW is close kin to rev-vdW-DF2, so their agreement shows little, and RPBE has no dispersion, so it binds large fragments too weakly. A star marks what is adsorbed. Each fragment is alone in its cell on a clean face, where a film that grows is crowded and rough. Energies are electronic, with no zero-point energy unless they say so. Against 9 binding energies of H, O and small molecules on Ru, Rh and Ir, derived from measurements, the mean absolute error was 0.33 eV (29% of the mean size) in rev-vdW-DF2, 0.49 (43%) in r²SCAN+rVV10, 0.33 (29%) in optB88-vdW and 0.29 (25%) in RPBE. In rev-vdW-DF2, all of them were too strong. RPBE's error is mostly that of NH₃ and two alkanes, which it binds too weakly or not at all. In rev-vdW-DF2, 7 differences between them of over 0.2 eV (0.61 on average) were 25% off, and 100% had the right sign. So rev-vdW-DF2 missed our pass mark (0.2 eV and 25%, with differences under 50% off and 85% right in sign). Trends between faces are barely tested. No measured case had a halogen, a precursor or a large ligand, or was on Mo or a compound."], "members": [{"member": "Ru(10-15)", "rev-vdW-DF2": 0.26, "r²SCAN+rVV10": 0.2, "optB88-vdW": 0.32, "RPBE": 0.4}, {"member": "ε-TaN(10-11)", "rev-vdW-DF2": -0.12, "r²SCAN+rVV10": -0.21, "optB88-vdW": -0.07, "RPBE": 0.2}, {"member": "θ-CuAl₂(101)", "rev-vdW-DF2": 0.45, "r²SCAN+rVV10": 0.37, "optB88-vdW": 0.47, "RPBE": 0.65}], "agreement": {"margin": 0.05, "all methods but RPBE": {"on_each_member's_sign": {"agree": 3, "disagree": 0}, "on_each_pair's_order": {"agree": 3, "disagree": 0}}, "all methods": {"on_each_member's_sign": {"agree": 2, "disagree": 1}, "on_each_pair's_order": {"agree": 3, "disagree": 0}}, "r²SCAN+rVV10 against rev-vdW-DF2": {"on_each_member's_sign": {"agree": 3, "disagree": 0}, "on_each_pair's_order": {"agree": 3, "disagree": 0}, "mean_difference": -0.0767, "mean_absolute_difference_as_percent_of_the_mean_size": 27.7, "mean_absolute_difference_in_changes_between_members_as_percent_of_their_mean_size": 5.3}, "optB88-vdW against rev-vdW-DF2": {"on_each_member's_sign": {"agree": 3, "disagree": 0}, "on_each_pair's_order": {"agree": 3, "disagree": 0}, "mean_difference": 0.0433, "mean_absolute_difference_as_percent_of_the_mean_size": 15.7, "mean_absolute_difference_in_changes_between_members_as_percent_of_their_mean_size": 7.0}, "RPBE against rev-vdW-DF2": {"on_each_member's_sign": {"agree": 2, "disagree": 1}, "on_each_pair's_order": {"agree": 3, "disagree": 0}, "mean_difference": 0.22, "mean_absolute_difference_as_percent_of_the_mean_size": 79.5, "mean_absolute_difference_in_changes_between_members_as_percent_of_their_mean_size": 31.6}}}, {"quantity": "the barrier, as the rise from the reactants to the highest of them, the top and the products, in eV", "methods_and_checks": ["Plane-wave PAW DFT. rev-vdW-DF2 made the structures and vibrations, from starts that learned potentials proposed, and r²SCAN+rVV10, optB88-vdW and RPBE are single points on those structures. optB88-vdW is close kin to rev-vdW-DF2, so their agreement shows little, and RPBE has no dispersion, so it binds large fragments too weakly. A star marks what is adsorbed. Each fragment is alone in its cell on a clean face, where a film that grows is crowded and rough. Energies are electronic, with no zero-point energy unless they say so. Against 15 barriers of small molecules on Ru, Rh, Ir and NiAl, derived from measurements (three are those of functionals that match molecular beams, one of them RPBE), the mean absolute error was 0.41 eV (46% of the mean size) in rev-vdW-DF2, 0.50 (55%) in r²SCAN+rVV10, 0.35 (39%) in optB88-vdW and 0.16 (18%) in RPBE. On average rev-vdW-DF2 put the 7 from the gas 0.56 eV (77%) too low, the 5 splittings on the surface 0.29 eV (31%) too low and the 3 recombinations 0.28 eV (22%) too high. In rev-vdW-DF2, 29 differences between them of over 0.2 eV (0.87 on average) were 58% off, and 86% had the right sign. So rev-vdW-DF2 missed our pass mark (0.2 eV and 25%, with differences under 50% off and 85% right in sign). RPBE met it. Trends between faces are barely tested. No measured case had a halogen, a precursor or a large ligand, or was on Mo or a silicide."], "members": [{"member": "Ru(10-15)", "rev-vdW-DF2": 0.79, "r²SCAN+rVV10": 0.78, "optB88-vdW": 0.89, "RPBE": 0.94}, {"member": "ε-TaN(10-11)", "rev-vdW-DF2": 1.21, "r²SCAN+rVV10": 1.19, "optB88-vdW": 1.28, "RPBE": 1.44}, {"member": "θ-CuAl₂(101)", "rev-vdW-DF2": 1.44, "r²SCAN+rVV10": 1.44, "optB88-vdW": 1.48, "RPBE": 1.54}], "agreement": {"margin": 0.05, "all methods but RPBE": {"on_each_member's_sign": {"agree": 3, "disagree": 0}, "on_each_pair's_order": {"agree": 3, "disagree": 0}}, "all methods": {"on_each_member's_sign": {"agree": 3, "disagree": 0}, "on_each_pair's_order": {"agree": 3, "disagree": 0}}, "r²SCAN+rVV10 against rev-vdW-DF2": {"on_each_member's_sign": {"agree": 3, "disagree": 0}, "on_each_pair's_order": {"agree": 3, "disagree": 0}, "mean_difference": -0.01, "mean_absolute_difference_as_percent_of_the_mean_size": 0.9, "mean_absolute_difference_in_changes_between_members_as_percent_of_their_mean_size": 3.1}, "optB88-vdW against rev-vdW-DF2": {"on_each_member's_sign": {"agree": 3, "disagree": 0}, "on_each_pair's_order": {"agree": 3, "disagree": 0}, "mean_difference": 0.07, "mean_absolute_difference_as_percent_of_the_mean_size": 6.1, "mean_absolute_difference_in_changes_between_members_as_percent_of_their_mean_size": 9.2}, "RPBE against rev-vdW-DF2": {"on_each_member's_sign": {"agree": 3, "disagree": 0}, "on_each_pair's_order": {"agree": 3, "disagree": 0}, "mean_difference": 0.16, "mean_absolute_difference_as_percent_of_the_mean_size": 14.0, "mean_absolute_difference_in_changes_between_members_as_percent_of_their_mean_size": 20.0}}}]}